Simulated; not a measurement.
{"film": "amorphous Ga₂O₃", "defect": "an oxygen vacancy", "method": "Plane-wave PAW DFT in VASP 6.6.1, with the potentials In_d, Ga_d_GW, Zn, O and H, at 450 eV, in a periodic amorphous cell of about 72 metal atoms, made self-consistent at the one k-point (¼, ¼, ¼). Each run begins with a rough one in PBEsol, which in a charged cell gives a BRMIX warning, as it starts from neutral atoms. Every run is a single point at a structure that r²SCAN relaxed in our DFT code, in a cell that a learned potential had quenched. A defect's structure is a minimum from a search about one site. It needn't be the lowest there, nor its charge the stable one. The cell has one defect for about 100 O, and a uniform background cancels any charge. Its O are matched to the perfect film's by the least movement, which also names any vacant site, and a distance from the defect is from the nearest of that site and its H. r²SCAN and LAK are meta-GGAs, and HSE06 is a screened hybrid. A quadrupole coupling, as NMR sees it, is C_Q = eQV_zz/h, where V_zz is the largest principal value in size of the electric field gradient at the nucleus, with the atoms at rest and no spin. η is that tensor's asymmetry, from 0 to 1, and near 1 the sign of C_Q means little. Q is 2.85783 for ²H, −25.58 for ¹⁷O, 772 for ¹¹⁵In, 107 for ⁷¹Ga and 122 for ⁶⁷Zn, in mb (Pyykkö, Mol. Phys. 116, 1328, 2018), the last good to 8%. The cores are frozen, so their polarisation is left out. The atoms described are any H, any hydroxyl's O, the nearest metal to any H on metal and, where electrons are trapped, the nearby metal or pair of metals whose spheres gain most s electrons in r²SCAN. Beside an H, those must also match the metals that hold the electrons in our DFT code. If that leaves no O or no metal, the most changed one is added, which is that within 4 Å whose 1s level the defect moves most, up or down. In, Ga and Zn count as bonded to O within 2.65, 2.35 and 2.5 Å, and to H within 2.45, 2.2 and 2.25, and H to O within 1.3.", "film's_making": "The film is modelled by 8 cubic, periodic and stoichiometric cells of 180 atoms, with no surface and no hydrogen of their own. A learned potential cooled each from a melt, at 10 K/ps from 1,900 to 700 K, at no pressure. r²SCAN relaxed the cells to zero pressure, though a cube keeps a shear stress of about 1 GPa, and aged them: it put a vacancy (neutral, and +2) or a proton at each O, or a hydride beside each metal atom, relaxed, undid that and relaxed again, and kept any form that was over 0.04 eV lower with no O–O or metal–metal bond. A wider search can still find lower ones. A sputtered or ALD film isn't made so, and its structure may differ.", "known_errors": "Against PySCF's r²SCAN with all electrons in 11 small molecules, the gradients at In, Ga and Zn were on average 10 to 12% too small with the usual potentials, and 2 to 4% with semicore ones, which free the next s and p shells. With either they were about 4% too small at O, and 3% too large at H. In four cells of amorphous InGaZnO₄, semicore potentials raised In's by 10%, Ga's by 9% and Zn's by 4%. No value here is corrected for that. In five defects' cells with the usual potentials, a cutoff of 600 eV or four k-points moved an element's in r²SCAN by under 1% on average. No larger cell was tried, and no second code has repeated a film.", "lab_check": "Against seven measured couplings of Zn, Ga and O in crystalline oxides and hydroxides, r²SCAN's median miss was 20%, which misses our bar of 15%, LAK's 20% and HSE06's 18%. r²SCAN's were 20 to 26% too small at three Ga, 43% at the one Zn, and up to 17% too large at three O. With semicore potentials, which we tried afterwards, its median miss was 18%. We found none at In or H, or in a film.", "series": "Quadrupole couplings: oxygen vacancies in amorphous Ga₂O₃", "cell": {"name": "cell 2, site 148", "atoms_with_no_defect": "Ga72 O108", "side_Å": 12.88, "film's_density_g/cm³": 5.26}, "charge": "+2", "metals_about_the_vacant_site_in_the_perfect_film": "Ga3", "atoms_within_4_Å_of_the_defect_or_described_below,_by_their_numbers_in_this_cell,_xyz_in_Å": "the vacant site: 0.00 0.00 0.00; Ga 20: 1.87 0.15 -1.26; Ga 19: -0.31 2.40 0.10; O 150: 1.41 1.91 -0.72; O 105: -1.96 1.46 0.44; O 157: 1.42 -1.80 -1.20; Ga 39: -0.35 -0.98 2.50; O 148: 1.24 -1.53 2.01; O 73: -0.71 0.78 2.68; O 93: 0.74 0.11 -2.80; O 143: -0.94 2.15 -1.83; O 131: -2.04 -1.32 1.81; Ga 14: 0.09 -1.74 -2.49; O 109: 3.29 -0.13 -0.13; Ga 58: -2.81 0.47 1.76; Ga 35: -2.71 1.88 -1.19; Ga 24: 3.02 -0.54 1.69; O 124: 0.28 3.08 1.69; O 95: 2.21 1.04 2.55; O 144: -1.69 -2.12 -2.32; Ga 0: 0.76 2.04 3.11; Ga 2: -2.41 -2.95 -0.80; O 113: -1.18 -3.71 0.32; Ga 23: 0.00 1.93 -3.46", "nuclei": [{"nucleus": "¹⁷O of atom 150", "is": "the most changed O within 4 Å", "neighbours_(and_how_many_O_each_metal_has)": "Ga at 1.90 Å (4 O), Ga at 1.91 Å (4 O), Ga at 1.96 Å (5 O)", "from_the_defect_Å": 2.48, "in_the_perfect_film": "Ga at 1.83 Å (4 O), Ga at 1.90 Å (5 O), Ga at 1.99 Å (5 O)", "moved_from_there_Å": 0.15, "in_the_perfect_film_in_r²SCAN": {"C_Q_MHz": 5.65, "η": 0.59}, "C_Q_MHz": {"r²SCAN": 7.66, "LAK": 7.37, "HSE06": 7.75}, "η": {"r²SCAN": 0.17, "LAK": 0.18, "HSE06": 0.17}}, {"nucleus": "⁷¹Ga of atom 20", "is": "the most changed metal within 4 Å", "neighbours": "O at 1.84, 1.90, 1.91 and 2.00 Å; nearest metal Ga at 2.88 Å", "from_the_defect_Å": 2.26, "in_the_perfect_film": "O at 1.87, 1.90, 1.91, 2.00 and 2.01 Å; nearest metal Ga at 2.77 Å", "moved_from_there_Å": 0.37, "in_the_perfect_film_in_r²SCAN": {"C_Q_MHz": 20.0, "η": 0.23}, "C_Q_MHz": {"r²SCAN": 52.0, "LAK": 52.0, "HSE06": 53.3}, "η": {"r²SCAN": 0.37, "LAK": 0.38, "HSE06": 0.38}}], "other_atoms_within_4_Å": {"columns": "the atom (and its neighbours), its distance from the defect in Å, C_Q in MHz in the perfect film in r²SCAN, the same here in r²SCAN, LAK and HSE06, and η here in r²SCAN", "rows": ["Ga 19 (5 O) 2.42 -16.5 16.6 16.6 17.1 0.98", "O 105 (Ga3) 2.48 4.61 5.41 4.92 5.66 0.44", "O 157 (Ga3) 2.59 4.81 5.24 5.01 5.29 0.52", "Ga 39 (4 O, was 5 O) 2.71 -21.3 38.2 38.3 39.7 0.90", "O 148 (Ga3) 2.82 5.79 5.43 5.01 5.61 0.73", "O 73 (Ga4, was Ga3) 2.88 3.36 2.20 2.16 2.24 0.99", "O 93 (Ga4) 2.90 2.99 3.12 2.94 3.25 0.53", "O 143 (Ga4) 2.97 -1.97 3.80 3.66 3.85 0.90", "O 131 (Ga3) 3.03 5.65 4.27 4.10 4.29 0.36", "Ga 14 (4 O) 3.04 24.1 29.1 29.1 30.2 0.39", "O 109 (Ga3) 3.29 5.96 6.35 6.01 6.54 0.29", "Ga 58 (5 O, was 4 O) 3.35 -11.5 17.7 17.7 18.3 0.49", "Ga 35 (4 O) 3.50 35.0 32.0 31.9 33.1 0.16", "Ga 24 (5 O) 3.50 -15.4 -16.7 -16.8 -17.4 0.17", "O 124 (Ga3) 3.52 5.90 4.83 4.43 5.02 0.36", "O 95 (Ga3) 3.53 5.81 6.01 5.57 6.23 0.39", "O 144 (Ga3) 3.57 5.92 6.20 5.78 6.39 0.28", "Ga 0 (5 O) 3.80 12.3 -17.9 -18.1 -18.5 0.56", "Ga 2 (4 O) 3.89 5.4 10.8 10.9 11.2 0.78", "O 113 (Ga3) 3.90 6.47 -5.73 -5.43 -5.90 0.44", "Ga 23 (5 O) 3.96 11.9 -21.3 -21.6 -22.0 0.59"]}, "run_times": ["r²SCAN ground state, with core levels and field gradients, in VASP, 2 runs (179 to 180 atoms): 594 to 721 s each on 16 vCPUs (AMD EPYC, Intel Xeon).", "LAK ground state, with core levels and field gradients, in VASP (179 atoms): 698 s on 16 vCPUs (Intel Xeon).", "HSE06 ground state, with core levels and field gradients, in VASP (179 atoms): 1,915 s on 16 vCPUs (AMD EPYC)."]}